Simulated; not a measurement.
{"material": "amorphous Ge₄₁Sb₇Se₂₈S₂₄", "nominal_atomic_percent": {"Ge": 41.0, "S": 24.0, "Sb": 7.0, "Se": 28.0}, "how_its_cells_were_made": "A learned potential (a NEP) cooled 6 melts of about 100 atoms (starting temperature 1200 K) at 0.7 K/ps, under 0.3 GPa, and another, PET-MAD, annealed them. VASP, in r²SCAN+rVV10 without spin, then relaxed each glass's atoms and volume at 0 K. The melts were cooled under a load, which was chosen to bring six trial glasses near their measured densities. So fast a quench leaves more disorder than a real glass has, and the composition may really crystallise or unmix.", "cells": 6, "density": {"method": "The volume that VASP's r²SCAN+rVV10 gave after the learned potential's quench.", "known_error": "It was about 4% under the measured density in 32 chalcogenide glasses and films.", "g_per_cm3": 4.28}, "thermal_conductivity": {"method": "Calculated by the harmonic theory of Allen and Feldman, in r²SCAN+rVV10 without spin, by our plane-wave PAW DFT code. That relaxed each cell's atoms again at its volume, to 0.003 eV/Å, and found its force constants by perturbation theory, at 300 eV and Γ. They were interpolated to 4×4×4 wavevectors, with the long-ranged forces of the Born charges. A mode's diffusivity sums its couplings to the others by the heat flux, and we gave that sum's delta function a Gaussian's standard deviation of 0.46 to 0.48 meV, which is four spacings of the lower half of the modes. The modes have Bose–Einstein statistics, and the structure is frozen at every temperature. Anharmonicity, the long free paths of sound waves, any electrons' heat and a film's interfaces are left out.", "known_error": "It usually reads low, and it failed its check on changes. For about 35 chalcogenide glasses and films at room temperature, it gave a median of about 0.75 of the measured value, and 0.6 to 1.15 for eight in ten. Most bulk selenides read about 0.7, as did Ge₂Sb₂Te₅, the best-measured film, while one laboratory's films and two Te-rich glasses mostly read high. It followed the changes among bulk Ge–Ga–Se glasses, but among like tellurides it did worse than assuming none. Other temperatures are unchecked, and many such glasses soften or crystallise below 600 K.", "numerical_tests": "In tests on about ten chalcogenide cells, another k-point moved the value at 300 K by up to 4%, and the recommended 500 eV by about 1% at most. Leaving out the Born charges' forces lowered it by 2 to 6%. VASP's force constants, with our own sum, gave 7% more in one cell. Twice the atoms moved GeSe₂'s by −1 ± 3%.", "cautions": ["Some of these results are doubtful; see the notes after them."], "at_300_k_w_per_m_k": 0.2, "its_standard_error_over_the_cells": 0.003, "by_cell_at_300_k_w_per_m_k": {"1": 0.195, "2": 0.199, "3": 0.196, "4": 0.198, "5": 0.194, "6": 0.217}, "thermal_diffusivity_at_300_k_mm2_per_s": 0.136, "by_temperature_w_per_m_k": {"100 K": 0.173, "150 K": 0.188, "200 K": 0.194, "250 K": 0.198, "300 K": 0.2, "400 K": 0.202, "500 K": 0.203, "600 K": 0.204}, "notes_on_the_results": {"cautions": ["In cell 6, some interpolated modes away from Γ are imaginary, and are left out."]}}, "minimum_thermal_conductivity": {"method": "Cahill and Pohl's formula, for comparison, with the speeds of sound from Voigt's averages of VASP's r²SCAN+rVV10 elastic constants. For those a learned potential proposed how the ions follow a strain.", "known_error": "It reads high. For about 35 chalcogenides, the value at 300 K was a median 1.3 times the measured one, and 1.1 to 2.1 for eight in ten. Such cells' Young's moduli average about 14% under the measured ones, so the speeds are probably a little low.", "longitudinal_and_transverse_speeds_km_per_s": [2.87, 1.58], "at_300_k_w_per_m_k": 0.37, "at_high_temperature_w_per_m_k": 0.38}, "thermodynamics": {"method": "Our harmonic sums over the same r²SCAN+rVV10 modes of our DFT code, at constant volume.", "known_error": "They weren't checked against measurements. They leave out anharmonicity, expansion, the glass transition and the configurational entropy.", "heat_capacity_j_per_g_k": {"100 K": 0.237, "150 K": 0.29, "200 K": 0.318, "250 K": 0.333, "300 K": 0.342, "400 K": 0.352, "500 K": 0.357, "600 K": 0.36}, "vibrational_entropy_at_300_k_j_per_k_and_mole_of_atoms": 37.5, "zero_point_energy_mev_per_atom": 30.4}, "vibrations": {"method": "Our sums over the same harmonic r²SCAN+rVV10 modes and Allen–Feldman diffusivities of our DFT code, with the cells pooled. A participation ratio is 1 where all atoms share a mode's energy equally.", "known_error": "They weren't checked against measurements. In four cells of various glasses, VASP's wavenumbers agreed within about 5 cm⁻¹ (root mean square). So small a cell describes the lowest band poorly, and overstates a localised mode's participation ratio.", "columns": ["per cent of the modes", "their mean diffusivity in mm²/s", "per cent of the conductivity at 300 K", "their mean participation ratio at Γ", "per cent of the infrared intensity at Γ, by the Born charges of every cell"], "by_wavenumber_per_cm": {"0 to 50": [10.9, 0.389, 33.3, 0.41, 2.6], "50 to 100": [23.5, 0.201, 36.6, 0.44, 7.5], "100 to 150": [17.6, 0.117, 15.7, 0.36, 11.9], "150 to 200": [13.6, 0.063, 6.3, 0.21, 14.7], "200 to 250": [11.9, 0.038, 3.2, 0.15, 16.1], "250 to 300": [10.6, 0.043, 3.1, 0.13, 18.4], "300 to 350": [6.1, 0.026, 1.0, 0.06, 14.8], "350 to 400": [5.1, 0.022, 0.7, 0.05, 12.8], "400 to 450": [0.5, 0.003, 0.0, 0.03, 1.4]}}, "dielectric_response": {"method": "Perturbation theory in r²SCAN+rVV10 by our DFT code, on one shifted k-point, with the ions' part from the harmonic modes at Γ. One soft mode can dominate that part in a cell, so these are medians over every cell.", "known_error": "These weren't checked against measurements, and defect levels in a quenched cell's gap can inflate them. In 99 chalcogenide cells the electronic constant was a median 6% above that of a method in VASP, and the static one 9%. In every cell, the program warned that the k-points may be too few for this response.", "electronic_dielectric_constant": 10.2, "static_dielectric_constant": 23.5, "mean_born_charges_e": {"Ge": 2.14, "S": -2.13, "Sb": 2.28, "Se": -1.82}}, "run_times": ["r²SCAN+rVV10 relaxation, perturbation theory with a field and Allen–Feldman sums in our DFT code, 6 runs (99 to 101 atoms): 649 to 857 s each on 16 vCPUs (AMD EPYC)."]}